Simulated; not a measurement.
{"formula": "Ba2PbAmO6", "space_group": "P-1", "property": "orbital make-up of the electronic states", "method": {"name": "r²SCAN, with Löwdin's projections of the states", "program": "our DFT code", "known_error": "In our tests on 61 crystals, our DFT code and VASP agreed within 0.05 eV on a centre and 1 point on a share nine times in ten, but another choice of orbitals often changes a share by 10 to 60% of itself, and typically moves a centre by 0.1 eV, or by 0.3 for an early metal's d and 0.7 for a metal's p."}, "notes": ["Our DFT code projects the states on free atoms' orbitals, made orthogonal by Löwdin's method, and our own script averages over energy, so counts and shares are approximate.", "A shell's centre is the mean energy of the middle 80% of its filled states, over all its element's atoms, and its marks are the means around their 10% and 90% points. Its count includes its share of the bonds, so a formally empty shell has one too.", "What a shell has below the lowest energy that is counted, as in the 2s bands of N, O and F, is left out, so its count can be short.", "Energies are from the valence-band top, and states are counted down to −12 eV, or −17 for Ba 5p and Pb 6s. A shell may have gaps between its marks, so its centre is a mean and needn't be a level. Weight in a distant band can pull a mark far out, and the centre too.", "In reality the 5f states of Am are much changed by spin–orbit coupling and by correlation, which are left out, so their figures are only a rough guide.", "The shares of the highest filled and the lowest empty state are means over any states that are degenerate with them. Those within 0.3 eV can differ, since a flatter band nearby can outweigh that state.", "The rest of the states lies in shells that aren't named, such as most elements' outer s, or in no orbital, as between the atoms. Most metals' empty p shells aren't projected on, so their neighbours' counts and shares take in part of that weight.", "The empty d shell of Ba is projected on for the shares, and not for the counts.", "The d shells of Ba and Am are wide enough to take in part of the neighbours' states, so their weight in the filled states can be too high.", "These states are calculated without spin–orbit coupling, which would split Ba 5p and Pb 6p.", "The remaining notes are on the crystal's structure and ground state.", "The crystal's structure is within 0.1 Å of space group I4/m.", "Nearly all the compounds of Am from which the hull is built are copies of like elements' compounds, so a missing competing phase is likelier than usual.", "A partly filled 5f shell has several states in r²SCAN, and a calculation can end in one that is up to 0.1 eV per atom above the lowest, with another gap and another ranking of the magnetic orders. An order of the 5f electrons can distort a crystal far more here than it really does: in our tests it strained a cubic one by 3.5%. In our tests against measurement, r²SCAN bound trivalent americium too weakly, by about 0.8 eV for each Am atom, and tetravalent by 0.4. So it can make americium divalent where it really isn't.", "r²SCAN puts the filled 5f levels of americium too high and the empty ones too low, so the real gap may be much wider than r²SCAN's, as it was by 1.5 to 2 eV in our tests of three dioxides.", "r²SCAN can choose the wrong magnetic order, or give one to a crystal that really has none."], "caution": "The crystal's structure or ground state is in some doubt; see the notes after the results.", "structure": {"cell": {"a": 6.08, "b": 6.08, "c": 6.139, "alpha": 60.41, "beta": 60.37, "gamma": 89.99}, "sites": [["Ba", "2i", 0.2503, 0.7511, 0.4999], ["Pb", "1a", 0, 0, 0], ["Am", "1e", 0.5, 0.5, 0], ["O", "2i", 0.1999, 0.6962, 0.0096], ["O", "2i", 0.2486, 0.2381, 0.5108], ["O", "2i", 0.3, 0.2055, 0.9982]], "relaxed_in": "r²SCAN", "starting_structure": "a guess, made by putting other elements into another crystal's structure, with its cell estimated from like compounds, by learned potentials and a fit to DFT's volumes"}, "values": {"filled_shells": {"Ba 5p": {"electrons_per_atom": 5.9, "centre_eV": -12.09, "lower_mark_eV": -12.3, "upper_mark_eV": -11.5}, "Pb 6s": {"electrons_per_atom": 1.0, "centre_eV": -7.97, "lower_mark_eV": -8.6, "upper_mark_eV": -6.2}, "Pb 6p": {"electrons_per_atom": 0.9, "centre_eV": -4.52, "lower_mark_eV": -5.0, "upper_mark_eV": -3.2}, "Am 6d": {"electrons_per_atom": 1.4, "centre_eV": -3.63, "lower_mark_eV": -4.8, "upper_mark_eV": -2.9}, "Am 5f": {"electrons_per_atom": 5.9, "centre_eV": -1.4, "lower_mark_eV": -3.2, "upper_mark_eV": -0.5}, "O 2p": {"electrons_per_atom": 4.9, "centre_eV": -2.92, "lower_mark_eV": -4.7, "upper_mark_eV": -1.8}}, "shares_within_0.3_eV_of_the_valence_band_top_percent": {"Am 5f": 63, "O 2p": 29, "Pb 6s": 2, "Pb 6p": 1, "Ba 5d": 1, "the rest": 4}, "shares_within_0.3_eV_of_the_conduction_band_bottom_percent": {"Am 5f": 63, "O 2p": 19, "Pb 6s": 8, "Am 6d": 2, "Pb 6p": 1, "Ba 5d": 1, "the rest": 7}, "shares_of_the_highest_filled_state_percent": {"Am 5f": 58, "O 2p": 38, "Ba 5d": 1, "the rest": 3}, "shares_of_the_lowest_empty_state_percent": {"Am 5f": 67, "O 2p": 16, "Pb 6s": 9, "Am 6d": 1, "Ba 5d": 1, "the rest": 6}, "other_spins_edge_below_the_valence_band_top_eV": 1.53, "other_spins_edge_above_the_conduction_band_bottom_eV": 1.15, "top_and_bottom_have_opposite_spins": false}, "ground_state": {"method": "r²SCAN", "program": "our DFT code", "energy_above_hull_meV_per_atom": 0, "magnetic_order": "ferromagnetic"}, "notes_on_the_results": {"notes": ["The highest energy at which Ba 5p holds most of the states is −11.81 eV, and the next band begins 3.40 eV above that.", "The remaining notes are on the crystal's structure and ground state.", "The crystal's relaxation began in space group R-3 with 10 atoms in the primitive cell, and didn't keep that symmetry.", "The ground state's moments on americium are the spins alone, without the orbital moments that spin–orbit coupling brings. The real moments on americium, and their order, may be quite different, or they may vanish."]}, "run_times": {"this_property": ["Our DFT code, r²SCAN single point with density of states, 2 runs (40 atoms, 108 k-points, 363-point k-mesh for the density of states, spin-polarised): 19 to 20 min each on 16 vCPUs (Intel Xeon).", "Of these, the runs added for the analysis of the shells (methods run: r²SCAN) used 5.3 vCPU-hours.", "Of these, the runs added for the analysis of the band edges (methods run: r²SCAN) used 5.2 vCPU-hours.", "A calculation may also rest on runs that weren't added for it."]}}